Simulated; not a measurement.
{"formula": "Ho5Au2Bi", "space_group": "I4/mcm", "property": "orbital make-up of the electronic states", "method": {"name": "r²SCAN, with Löwdin's projections of the states", "program": "our DFT code", "known_error": "In our tests on 61 crystals, our DFT code and VASP agreed within 0.05 eV on a centre and 1 point on a share nine times in ten, but another choice of orbitals often changes a share by 10 to 60% of itself, and typically moves a centre by 0.1 eV, or by 0.3 for an early metal's d and 0.7 for a metal's p."}, "notes": ["Our DFT code projects the states on free atoms' orbitals, made orthogonal by Löwdin's method, and our own script averages over energy, so counts and shares are approximate.", "A shell's centre is the mean energy of the middle 80% of its filled states, over all its element's atoms, and its marks are the means around their 10% and 90% points. Its count includes its share of the bonds, so a formally empty shell has one too.", "Energies are from the Fermi level, and states are counted down to −12 eV, or −17 for Ho 5d, Bi 6s and Bi 6p. A shell may have gaps between its marks, so its centre is a mean and needn't be a level. Weight in a distant band can pull a mark far out, and the centre too.", "Densities of states are of both spins, and are converged to about 5%, except beside narrow peaks and in dips. Those at the Fermi level are averaged over about 0.1 eV, so beside a steep edge they take in its tail.", "The rest of the states lies in shells that aren't named, such as most elements' outer s, or in no orbital, as between the atoms. Most metals' empty p shells aren't projected on, so their neighbours' counts and shares take in part of that weight.", "The d shell of Ho is wide enough to take in part of the neighbours' states, so its weight in the filled states and at the Fermi level can be too high.", "These states are calculated without spin–orbit coupling, which would split Au 5d and Bi 6p.", "The remaining notes are on the crystal's structure and ground state.", "Ho is calculated as trivalent, with its 4f electrons held in the core, so their moment and levels are left out. Its PAW file is pslibrary's, regenerated with an added f projector that was set by agreement with VASP.", "The ground state's values with spin–orbit coupling are our DFT code's without it, plus the changes that VASP finds in r²SCAN, since our DFT code can't add it with our PAW files that hold 4f electrons in the core."], "values": {"filled_shells": {"Ho 5d": {"electrons_per_atom": 2.1, "centre_eV": -1.9, "lower_mark_eV": -5.4, "upper_mark_eV": -0.2}, "Au 5d": {"electrons_per_atom": 9.5, "centre_eV": -5.23, "lower_mark_eV": -5.7, "upper_mark_eV": -4.7}, "Bi 6s": {"electrons_per_atom": 1.6, "centre_eV": -11.36, "lower_mark_eV": -11.5, "upper_mark_eV": -9.9}, "Bi 6p": {"electrons_per_atom": 3.8, "centre_eV": -2.96, "lower_mark_eV": -4.3, "upper_mark_eV": -1.3}}, "states_at_the_fermi_level_per_eV_per_atom": 0.78, "mean_states_per_eV_per_atom_in_ranges_from_the_fermi_level": {"−1.5 to 0 eV": 0.72, "−0.3 to 0 eV": 0.91, "0 to 0.3 eV": 0.53, "0 to 1.5 eV": 0.91}, "shares_at_the_fermi_level_percent": {"Ho 5d": 73, "Bi 6p": 3, "Au 5d": 2, "the rest": 21}, "states_at_the_fermi_level_per_eV_per_atom_of_its_element": {"Ho 5d": 0.92, "Au 5d": 0.075, "Bi 6s": 0.015, "Bi 6p": 0.19}}, "structure": {"cell": {"a": 8.053, "c": 12.989}, "sites": [["Ho", "4c", 0, 0, 0], ["Ho", "16l", 0.1542, 0.6542, 0.1398], ["Au", "8h", 0.3618, 0.8618, 0], ["Bi", "4a", 0, 0, 0.25]], "relaxed_in": "r²SCAN", "starting_structure": "a calculated one from the Materials Project"}, "ground_state": {"method": "r²SCAN", "program": "our DFT code", "energy_above_hull_meV_per_atom": 11, "magnetic_order_without_4f_moments": "none"}, "notes_on_the_results": {"notes": ["Within 1.5 eV of the Fermi level the density of states, per eV and atom and averaged over about 0.1 eV, is highest (1.44) at +1.00 eV. Within 1.5 eV of the Fermi level it is lowest (0.34) at +0.30 eV."]}, "run_times": {"this_property": ["Our DFT code, r²SCAN single point with density of states (16 atoms, 6×6×6 k-mesh, 10×10×10 k-mesh for the density of states): 57 s on 16 vCPUs (AMD EPYC)."]}}